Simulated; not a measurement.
{"formula": "SrSn2S4", "space_group": "Pnma", "property": "relaxed structure and formation energy", "method": {"name": "r²SCAN+rVV10", "program": "dft"}, "notes": ["A learned potential took the relaxation's first steps, and DFT finished it. No distortion of lower symmetry was looked for, except any that an order of spins or orbitals brings, so the crystal may be unstable against one.", "The values with spin–orbit coupling rest on a further run, with no atom moved. All the others leave it out.", "The hull is built from a list of measured and predicted phases of these elements, in the same method. Most of those were relaxed by a learned potential and then loosely by DFT, which in a few left the potential's cell as it was.", "A label such as Sn1 counts that element's sites, in the structure's order.", "The formation energy is relative to fcc Sr (ferromagnetic in r²SCAN+rVV10, unlike the real metal; the moments lower that metal by about 8 meV per Sr atom), grey Sn and orthorhombic S₈.", "Our list of phases has no other structure of this formula, so none was compared.", "The gap in r²SCAN+rVV10 is typically 20 to 30% too narrow, by our tests."], "values": {"formation_energy_eV_per_atom": -1.022, "energy_above_hull_meV_per_atom": 83, "cohesive_energy_eV_per_atom": 4.05, "band_gap_eV": 1.53, "gap_is_direct": false, "least_direct_gap_eV": 1.69, "density_g_per_cm3": 3.69, "volume_Å3_per_atom": 29.16, "magnetic_order": "none", "formation_energy_with_spin_orbit_eV_per_atom": -1.016, "band_gap_with_spin_orbit_eV": 1.53, "least_direct_gap_with_spin_orbit_eV": 1.69, "dimensions_of_bonding": 3, "is_polar": false, "nearest_neighbours_Å": {"Sn–S": 2.38, "Sr–S": 2.93}, "neighbours": {"Sr": "6 S (1 at 2.93, 2 at 2.97 and 3 at 3.01 Å) [SrS₆ octahedron, angles 77 to 105°]", "Sn1": "6 S (2 at 2.89, 2 at 2.92 and 2 at 2.93 Å) [SnS₆ octahedron, angles 81 to 99°]", "Sn2": "4 S (1 at 2.38 and 3 at 2.41 Å) [SnS₄ tetrahedron, angles 102 to 116°]", "S1": "3 Sn (1 at 2.41 and 2 at 2.89 Å) and 1 Sr at 2.93 Å", "S2": "3 Sn (1 at 2.38 and 2 at 2.93 Å) and 1 Sr at 3.01 Å", "S3": "2 Sn at 2.41 and 2.92 Å and 2 Sr at 2.97 and 3.01 Å"}, "shortest_distances_of_other_pairs_Å": {"Sn–Sn": 3.7, "Sr–Sn": 3.88}, "lowest_mixture_of_other_formulas": [{"formula": "SrSnS3", "space_group": "Pnma", "share_of_atoms": 0.714, "formation_energy_eV_per_atom": -1.339, "structure_is_from": "the Materials Project"}, {"formula": "SnS", "space_group": "Pnma", "share_of_atoms": 0.286, "formation_energy_eV_per_atom": -0.522, "structure_is_from": "the Materials Project"}], "energy_above_that_mixture_meV_per_atom": 83}, "structure": {"cell": {"a": 14.498, "b": 8.43, "c": 6.68}, "sites": [["Sr", "4c", 0.2281, 0.25, 0.4845], ["Sn", "4a", 0, 0, 0], ["Sn", "4c", 0.41, 0.25, 0.9112], ["S", "4c", 0.0621, 0.25, 0.7359], ["S", "4c", 0.4101, 0.25, 0.267], ["S", "8d", 0.1644, 0.5283, 0.2504]], "relaxed_in": "r²SCAN+rVV10", "before_relaxation": {"source": "a calculated one from the Alexandria database", "space_group": "Pnma", "cell": {"a": 14.725, "b": 8.54, "c": 6.737}, "sites": [["Sr", "4c", 0.2278, 0.25, 0.4872], ["Sn", "4a", 0, 0, 0], ["Sn", "4c", 0.4095, 0.25, 0.9124], ["S", "4c", 0.0606, 0.25, 0.7347], ["S", "4c", 0.4087, 0.25, 0.2692], ["S", "8d", 0.1641, 0.5292, 0.2511]]}}, "notes_on_the_results": {"notes": ["Through its 6 S, Sr shares edges with 3 Sn, and corners with 4 Sr (Sr–S–Sr 130°) and 8 Sn. Through its 6 S, Sn1 shares edges with 2 Sr and 4 Sn, and corners with 4 Sr and 2 Sn (Sn–S–Sn 122°). Through its 4 S, Sn2 shares edges with 1 Sr and 2 Sn, and corners with 4 Sr and 2 Sn (Sn–S–Sn 122°).", "No moments survive from a start with parallel spins.", "The band gap is indirect, from Γ to a point near k = (0.11, 0, 0.28). At their nearest, the two edges' k-points lie 0.27 Å⁻¹ apart. The least direct gap lies at a point near k = (0.2, 0, 0.24). Here k is in the reciprocal axes of the conventional cell."], "on_the_method": {"known_error": "On compounds with a large volume per atom in our tests, it missed measured formation enthalpies by 0.06 eV per atom and volumes by 1.7% on average. Its competing phases and elements may have used any of our builds. Put on one zero, their energies agreed within 0.13 meV per atom in nine of ten, but about one magnetic run in fifty ended in another state."}}, "run_times": {"relaxation_and_ground_state": ["The learned potential PET-MAD, first guess at the structure, which DFT may not use (28 atoms): 13 s on 4 vCPUs (AMD EPYC).", "r²SCAN+rVV10 single point (28 atoms, 12 k-points, spin-polarised): 12 s on 16 vCPUs (AMD EPYC).", "r²SCAN+rVV10 single point (28 atoms, 8 k-points): 13 s on 4 vCPUs (AMD EPYC).", "r²SCAN+rVV10 relaxation, 2 runs (28 atoms): 14 s (48 k-points, 2 steps) and 17 s (12 k-points, 6 steps) on 16 vCPUs (AMD EPYC).", "r²SCAN+rVV10 single point with band energies, 3 runs (28 atoms, 12 k-points): from 16 s (bands at 18 k-points) to 34 s (bands at 73 k-points) on 16 vCPUs (AMD EPYC), summing to 70 s.", "r²SCAN+rVV10+SOC single point with band energies (28 atoms, 8 k-points, bands at 15 k-points): 41 s on 16 vCPUs (AMD EPYC).", "Together these used 43 vCPU-minutes."]}}